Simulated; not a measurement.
{"formula": "Fe6NiGe", "space_group": "C2/m", "property": "magnetic ground state among collinear orders", "method": {"name": "r²SCAN", "program": "dft", "known_error": "On metals of V to Ni other than oxides and halides in our tests, it told rightly whether a magnet has a net moment or is an antiferromagnet in 82 of 96, made strong magnets' net moments 14% too large on average, and gave moments to 13 of 22 that have no magnetic order. Its competing phases and elements may have used any of our builds. Put on one zero, their energies agreed within 0.13 meV per atom in nine of ten, but about one magnetic run in fifty ended in another state."}, "notes": ["The moments are spins alone, and a site's is that within a sphere whose radius is about 0.4 of its atom's shortest bond.", "A label such as Fe1 counts that element's sites, in the structure's order.", "Moments that are too large can reverse the polarisation's sign, as they do in iron.", "r²SCAN puts the magnetic metals Cr, Fe and Co too low in energy beside many of their compounds, so one that has been made can seem unstable, most of all where that element is among its competing phases.", "In our tests r²SCAN made most magnetic metals' net moments too large, a few by over half. A weak moment can be several times too large, and even a large one may not be real."], "caution": "Some of these results are doubtful; see the notes after them.", "structure": {"cell": {"a": 7.172, "b": 3.968, "c": 7.224, "beta": 112.27}, "sites": [["Fe", "4i", 0.1237, 0, 0.3685], ["Fe", "4i", 0.2468, 0, 0.7457], ["Fe", "4i", 0.3745, 0, 0.1194], ["Ni", "2a", 0, 0, 0], ["Ge", "2d", 0, 0.5, 0.5]], "relaxed_in": "r²SCAN", "starting_structure": "a calculated one from the Alexandria database"}, "values": {"magnetic_order": "ferromagnetic", "kind_of_order_is_decided_in_this_method": true, "net_moment_μB_per_formula_unit": 17.15, "magnetisation_T": 2.1, "site_moments_μB": {"Fe1": 2.66, "Fe2": 2.7, "Fe3": 2.99, "Ni": 1.11, "Ge": -0.06}, "spin_polarisation_at_fermi_level_percent": -56, "list_of_orders": [{"order": "parallel spins", "energy_meV_per_magnetic_atom": 0}, {"order": "spins opposed in none of the Fe1–Fe2 pairs at 2.46 Å, none of the Fe3–Ni pairs at 2.46 Å, none of the Fe2–Fe3 pairs at 2.51 Å and all of the Fe1–Fe2 pairs at 2.53 Å", "energy_meV_per_magnetic_atom": 53}, {"order": "spins opposed in 1/3 of the Fe1–Fe2 pairs at 2.46 Å, half of the Fe3–Ni pairs at 2.46 Å, 1/4 of the Fe2–Fe3 pairs at 2.51 Å and none of the Fe1–Fe2 pairs at 2.53 Å (0.8 μB on Ni)", "energy_meV_per_magnetic_atom": 133}, {"order": "spins opposed in all of the Fe1–Fe2 pairs at 2.46 Å, none of the Fe3–Ni pairs at 2.46 Å, none of the Fe2–Fe3 pairs at 2.51 Å and none of the Fe1–Fe2 pairs at 2.53 Å (0.8 μB on Ni)", "energy_meV_per_magnetic_atom": 211}]}, "ground_state": {"method": "r²SCAN", "program": "dft", "energy_above_hull_meV_per_atom": 68}, "notes_on_the_results": {"notes": ["By their coarse meshes of k-points, the list's energies can be several meV off.", "The polarisation is averaged over about 0.1 eV, and is negative since it favours the minority spin.", "Started from a learned potential's guess instead, DFT relaxes the crystal into another form, with space group C2/m and 11.87 Å³ per atom, which is 19 meV per atom lower, and which the energy above the hull doesn't count. That form is ferromagnetic, with moments of up to 2.79 μB within atomic spheres.", "This is the lowest state found from 44 collinear starts. The list's distances and energies, per Fe or Ni atom, are from rougher runs with fewer k-points, on the structure relaxed from parallel spins. With the two compared states relaxed and with the full k-points, the best other state lies 44 meV per Fe or Ni atom higher. The list leaves out further states, from +148 up."]}}